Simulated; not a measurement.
{"series": "P in place of the Si on the dangling bonds in a stack of HfO₂ on Si(001)", "what_changes": "the site", "about": "These values are gathered from the members' own records, and the series may have further members that aren't given here. A pair of members is compared in the methods that have both. The methods disagree on it if two put it in opposite orders, each by more than any stated margin, and it's otherwise too close to tell if one is within that margin. Signs are counted likewise. A percentage is null where the mean size is within the margin. Agreement between methods doesn't show that they're right.", "quantities": [{"quantity": "the energy that passivation takes up, in eV, with atoms exchanged with their elements and the Fermi level at mid-gap in Si", "methods_and_checks": ["Plane-wave PAW DFT, with waves that fade out about a cutoff of 510 eV and end at 561, the one k-point (¼, ¼, ¼) and 0.01 eV of Gaussian smearing. The meta-GGA r²SCAN and the screened hybrid HSE06 each relaxed all the atoms, at a fixed lattice. The learned potential PET-MAD proposed the forms. Each defect is in its lowest held charge, and a group such as OH is whole unless a note says otherwise. A layer's band edges are calculated apart, in the same functional on a k-mesh, and lined up by the potential at its inner atoms. They are the bulk material's, and lack a thin layer's confinement, though a monolayer's are those of the lone sheet. A crystal's have r²SCAN's shift from spin–orbit coupling, which nothing else has, and a glass's lie in the tails of its bands. Against 10 measured activation energies of H₂'s reaction with dangling bonds and of the H's loss, with zero-point terms, HSE06 was 0.35 eV off on average (16% of their size). That missed our marks, but beat predicting no change between like cases. The others' mean misses were: HISS 0.36 eV (17%), r²SCAN 0.39 eV (18%). At the Si and Ge of a channel, its barriers counted from H₂ in the gas were on average 0.33 eV too low (21%), and its energies to free an H atom 0.48 eV too high (18%). Some of the measured barriers count from H₂ dissolved in the oxide, which could move that first error by 0.1 eV (6%) either way. Those are all in Si, SiGe, SiC or SiO₂, and no other material's, passivant's or step's energy was checked. r²SCAN's anharmonic X–H stretches were on average 2.6% from 12 measured ones, some of them on free surfaces. That failed our check, as it did no better between like cases than predicting no change. Against 10 measured levels of dangling bonds at Si and SiC under SiO₂, HSE06 was 0.58 eV off on average (28% of the gap). That failed our check, as it did no better between like cases than predicting no change. On Si its +1/0 levels were on average 0.31 eV too low (28%), and its 0/−1 levels 0.13 eV too high (12%). On SiC those of a C adatom over a second-layer C, which may not be the measured centre, were 2.01 eV too high (62%). Against 46 measured levels of main-group defects in bulk crystals, placed in the middle of such stacks' channels, HSE06 gave a value for 43, and was 0.13 eV off on average (7% of the gap). That missed our marks, but beat predicting no change between like cases. Against 24 measured levels of transition metals placed likewise, HSE06 was 0.18 eV off on average (13% of the gap). That passed our check. Against 9 measured levels in insulators, which are less surely assigned, HSE06 gave a value for 7, and was 0.54 eV off on average (8% of the insulator's calculated gap), mostly too low. That missed our marks, but beat predicting no change between like cases. Against 36 measured valence offsets at insulators, HSE06 was 0.73 eV off on average (36% of their size), mostly too low. That missed our marks, but beat predicting no change between like cases. HSE06's isotropic hyperfine couplings were a median of 22% from 9 measured ones. That missed our marks, but beat predicting no change between like cases. For HfO₂ on Si(001), the HSE06 barrier for holes from Si into amorphous HfO₂, as a mean over its interfaces, is 0.20 eV (8%) under the median of 6 laboratories' measurements, which span 0.6 eV. For HfO₂ on Si(001), the HSE06 barrier for electrons from the valence edge of Si into amorphous HfO₂, as a mean over its interfaces, is 0.07 eV (2%) under one laboratory's measurement. "], "members": [{"member": "a dangling bond on Si, backed by three Si, at H111, 0.6 Å into the Si from interface 1, the upper (001) face of Si under HfO₂", "note": "Bare: In r²SCAN charge +1 lies 0.39 eV lower, by its relaxation alone, once the defect has moved to a site nearby, which isn't counted here.", "HSE06": -1.38, "HISS": -1.4, "r²SCAN": -1.34}, {"member": "a dangling bond on Si, backed by three Si, at H124, 0.7 Å into the Si from interface 2, the lower (001) face of Si under HfO₂", "note": "At mid-gap HSE06 has the charge −1 when bare, and 0 with the passivant.", "HSE06": -1.13, "HISS": -1.29, "r²SCAN": -1.05}, {"member": "a dangling bond on Si, backed by two Si and one O, at H113, 0.5 Å into the Si from interface 1, the upper (001) face of Si under HfO₂", "HSE06": -0.31, "HISS": -0.27, "r²SCAN": -0.21}, {"member": "a dangling bond on Si, backed by two Si and one O, at H122, 0.6 Å into the Si from interface 2, the lower (001) face of Si under HfO₂", "HSE06": -0.47, "HISS": -0.46, "r²SCAN": -0.38}], "agreement": {"margin": 0.05, "all methods": {"on_each_member's_sign": {"agree": 4, "disagree": 0}, "on_each_pair's_order": {"agree": 6, "disagree": 0}}, "HISS against HSE06": {"on_each_member's_sign": {"agree": 4, "disagree": 0}, "on_each_pair's_order": {"agree": 6, "disagree": 0}, "mean_difference": -0.0325, "mean_absolute_difference_as_percent_of_the_mean_size": 7.0, "mean_absolute_difference_in_changes_between_members_as_percent_of_their_mean_size": 16.3}, "r²SCAN against HSE06": {"on_each_member's_sign": {"agree": 4, "disagree": 0}, "on_each_pair's_order": {"agree": 6, "disagree": 0}, "mean_difference": 0.0775, "mean_absolute_difference_as_percent_of_the_mean_size": 9.4, "mean_absolute_difference_in_changes_between_members_as_percent_of_their_mean_size": 4.9}}}]}